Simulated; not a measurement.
{"formula": "IrSbSe", "space_group": "P2_13", "property": "point defect", "of": {"defect": "Ir vacancy"}, "method": {"name": "HSE06 supercell at one k-point, with the atoms held where r²SCAN left them after a search in PBEsol, and corrected for its size", "program": "VASP 6.6.1, with our DFT code for the band gap and the permittivities, and pydefect 0.10.1 for the correction", "known_error": "This sort of defect wasn't checked systematically, but donors' levels deeper than 0.1 eV were 0.3 eV from measured ones on average, and anion vacancies' 0.5 eV."}, "notes": ["The remaining notes are on the crystal's structure and ground state.", "The gap in r²SCAN is typically 20 to 30% too narrow, by our tests."], "caution": "Some of these results are doubtful; see the notes after them.", "values": {"host_band_gap_eV": 1.91, "further_charges_may_be_stable": true}, "structure": {"cell": {"a": 6.229}, "sites": [["Ir", "4a", 0.254, 0.254, 0.254], ["Sb", "4a", 0.626, 0.626, 0.626], ["Se", "4a", 0.8703, 0.8703, 0.8703]], "relaxed_in": "r²SCAN", "starting_structure": "a calculated one from the Materials Project"}, "ground_state": {"method": "r²SCAN", "program": "our DFT code", "energy_above_hull_meV_per_atom": 0, "magnetic_order": "none"}, "notes_on_the_results": {"notes": ["Charges from +3 to −3 were calculated, in a supercell of 48 atoms whose images lie 10.8 Å apart. There, at one mean-value k-point, away from Γ, VASP relaxed 24 defect structures with PBEsol, and then, with r²SCAN, the best at each charge that the defect held. A relaxation stops, often at its first step in the second functional, once it is predicted to gain under 4 meV more in the first or 8 meV in the second, and that gain is counted. One that runs out of steps may have up to 50 meV left. The size correction (after Kumagai and Oba) uses a static permittivity of 20.", "VASP then ran HSE06 on seven of the defect's structures and on the perfect cell, with the atoms held. Those are the states that were stable in r²SCAN or might become so, and the hybrid hasn't tested any other charge. The valence-band top is the perfect cell's highest level, moved by r²SCAN's step from its k-point to the true top, and the gap of 1.9 eV is HSE06's by our DFT code. These values leave out spin–orbit coupling, which narrows the ground state's gap by 0.07 eV.", "A charge of +2 or +3 isn't counted, since its last carriers may belong to the host, and stay near the defect only in so small a cell. But it may be a real state of the defect.", "As the Fermi level rises through the gap, the defect's charge seems to go from +3 to +2, then +1, then 0, then −1, then −2, then −3. (+3/+2) isn't settled, and came out 0.24 eV above the valence-band top and 1.66 eV below the conduction-band bottom. (+2/+1) isn't settled, and came out 0.29 eV above the valence-band top and 1.62 eV below the conduction-band bottom. (+1/0) lies 0.60 eV above the valence-band top and 1.30 eV below the conduction-band bottom. (0/−1) lies 0.99 eV above the valence-band top and 0.92 eV below the conduction-band bottom. (−1/−2) lies 1.04 eV above the valence-band top and 0.86 eV below the conduction-band bottom. (−2/−3) lies 1.34 eV above the valence-band top and 0.57 eV below the conduction-band bottom.", "Counting from the valence-band top, the study from r²SCAN's energies, in the same gap, has (+3/+1) at 0.21 eV; (+1/0) at 0.64 eV; (0/−1) at 0.95 eV; (−1/−2) at 1.08 eV; (−2/−3) at 1.34 eV. Not all of that study's levels are settled.", "At a charge of +1, its 3 nearest Se (at first 2.57 Å away) move about 0.05 Å outwards, and its 3 nearest Sb (at first 2.61 Å away) move about 0.05 Å outwards. At a charge of 0, with one unpaired electron and 60% of the atoms' spin on three Sb and two Ir, its 3 nearest Se (at first 2.57 Å away) move by under 0.05 Å on average, and its 3 nearest Sb (at first 2.61 Å away) move by under 0.05 Å on average. At a charge of +2, with one unpaired electron and 57% of the atoms' spin on three Sb, two Ir and two Se, its 3 nearest Se (at first 2.57 Å away) move by under 0.05 Å on average, and its 3 nearest Sb (at first 2.61 Å away) move about 0.15 Å outwards. At a charge of −1, its 3 nearest Se (at first 2.57 Å away) move by under 0.05 Å on average, and its 3 nearest Sb (at first 2.61 Å away) move about 0.05 Å inwards. At a charge of +3, its 3 nearest Se (at first 2.57 Å away) move by under 0.05 Å on average, and its 3 nearest Sb (at first 2.61 Å away) move about 0.25 Å outwards.", "This method has missed carriers that trap themselves on low-spin Co in its oxides, so it may miss one on Ir here, and a level near a band edge may in truth be deeper. That near the valence-band top, and at so high a charge, (+3/+2) and (+2/+1) may not lie in the gap at all, given the error of the correction for the cell's size.", "The study in r²SCAN has these doubts, which the hybrid hasn't tested. Two or more of the vacancy's holes can bond the anions around it in many ways, and the search began from few of those. In our tests on cations' vacancies a wider one lowered some states by over 1 eV, and changed the stable charges of 25 of 38, mostly by adding a positive one low in the gap. So at the charges that hold that many holes the energy may be too high, and a stable charge or a level may be missing or wrong.", "The charge −1 is stable by only 0.03 eV, which is within this method's error, so it may not be stable at all.", "Another form of this crystal is 2 meV per atom lower, so this one may be unstable to a distortion that this supercell can't hold."]}, "run_times": {"this_property": ["Our DFT code, r²SCAN single point (12 atoms, 54 k-points): 10 s on 4 vCPUs (AMD EPYC).", "Our DFT code, HSE06 single point with band energies (12 atoms, 54 k-points, bands at 4 k-points): 95 s on 16 vCPUs (AMD EPYC).", "Our DFT code, r²SCAN single point with band energies (12 atoms, 5×5×5 k-mesh, bands at 4 k-points): 13 s on 4 vCPUs (AMD EPYC).", "Our DFT code, r²SCAN DFPT Γ-point phonons, permittivity and Born charges with their ground state (12 atoms, 54 k-points, further k-points of its own for the field's response): 41 s on 16 vCPUs (AMD EPYC).", "pydefect, finite-size charge corrections, 33 runs: 2 to 3 s each on 4 vCPUs, summing to 71 s.", "Its runs, timed or not, include those on the perfect crystal, and the semilocal search for the defect's structures."]}}